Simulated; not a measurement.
{"formula": "C36H26Cl2N2O8", "space_group": "P-1", "property": "relaxed structure and formation energy", "method": {"name": "r²SCAN+rVV10", "program": "dft", "known_error": "On molecular and organic crystals with hydrogen in our tests, none with a Hubbard U, it put 14 formation energies 0.1 eV per atom below their measured enthalpies, and made volumes 5% too small, on average. Its competing phases and elements may have used any of our builds. Put on one zero, their energies agreed within 0.13 meV per atom in nine of ten, but about one magnetic run in fifty ended in another state."}, "notes": ["The hull is built from a list of measured and predicted phases of these elements, in the same method. Most of those were relaxed by a learned potential and then loosely by DFT, which in a few left the potential's cell as it was.", "The formation energy leaves out zero-point energy, which matters with so much hydrogen, and in our tests those of compounds rich in N–H bonds lay 0.06 to 0.19 eV per atom below their measured enthalpies.", "The cohesive energy is relative to free atoms, and not to free molecules.", "An organic compound can lie far above the hull and still keep, since its bonds change only over high barriers.", "The groups are judged by their atoms' distances, and leave out bonds to metals.", "A label such as C1 counts that element's sites, in the structure's order.", "The formation energy is relative to graphite, H₂ molecules, O₂ molecules, N₂ molecules and Cl₂ molecules.", "Our list of phases has no other structure of this formula, so none was compared.", "In a crystal of molecules, the gap in r²SCAN+rVV10 was typically 35 to 45% narrower than by G₀W₀ in our tests."], "caution": "Some of these results are doubtful; see the notes after them.", "values": {"formation_energy_eV_per_atom": -0.229, "energy_above_hull_meV_per_atom": 240, "cohesive_energy_eV_per_atom": 5.27, "band_gap_eV": 2.17, "gap_is_direct": false, "least_direct_gap_eV": 2.2, "density_g_per_cm3": 1.57, "volume_Å3_per_atom": 9.78, "magnetic_order": "none", "covalent_groups_of_non_metals_per_formula_unit": {"C13H11ClN": 2, "C10H4O8": 1}, "dimensions_of_bonding": 0, "is_polar": false, "nearest_neighbours_Å": {"H–O": 1.06, "H–N": 1.07, "C–H": 1.08, "C–O": 1.22, "C–C": 1.35, "C–Cl": 1.74}, "neighbours": {"C1 and C8": "1 H at 1.08 Å, 1 N at 1.34 Å and 1 C at 1.37 to 1.38 Å (N–C–C 120 to 121°)", "C2, C5, C9, C10, C11, C12, C16, C17 and C18": "1 H at 1.08 to 1.09 Å and 2 C at 1.35 to 1.45 Å (C–C–C 118 to 127°)", "C3, C6, C7 and C14": "3 C at 1.39 to 1.51 Å", "C4 and C15": "2 O at 1.22 to 1.31 Å (121 to 124° apart) and 1 C at 1.51 Å", "C13": "2 C at 1.38 and 1.39 Å (123° apart) and 1 Cl at 1.74 Å", "H1, H3, H4, H5, H6, H7, H9, H10, H11, H12 and H13": "1 C at 1.08 to 1.09 Å", "H2": "1 N at 1.07 Å, facing 1 O at 1.56 Å (N–H···O 178°)", "H8": "2 O at 1.06 and 1.40 Å (169° apart)", "O1 and O4": "1 C at 1.22 to 1.25 Å", "O2": "1 C at 1.27 Å and 1 H at 1.40 Å", "O3": "1 H at 1.06 Å and 1 C at 1.31 Å", "N": "1 H at 1.07 Å and 2 C at 1.34 Å (C–N–C 122°)", "Cl": "1 C at 1.74 Å"}, "lowest_mixture_of_other_formulas": [{"formula": "C", "share_of_atoms": 0.48}, {"formula": "H2O", "space_group": "R-3", "share_of_atoms": 0.324, "formation_energy_eV_per_atom": -1.067, "structure_is_from": "the Materials Project"}, {"formula": "NH4Cl", "space_group": "P-43m", "share_of_atoms": 0.162, "formation_energy_eV_per_atom": -0.706, "structure_is_from": "the Materials Project"}, {"formula": "CH4", "space_group": "I-43m", "share_of_atoms": 0.034, "formation_energy_eV_per_atom": -0.258, "structure_is_from": "the Materials Project"}], "energy_above_that_mixture_meV_per_atom": 240}, "structure": {"cell": {"a": 7.457, "b": 10.586, "c": 11.125, "alpha": 115.91, "beta": 91.58, "gamma": 110.35}, "sites": [["C", "2i", 0.0539, 0.068, 0.3041], ["C", "2i", -0.0055, 0.8644, 0.7657], ["C", "2i", 0.0508, 0.4351, 0.5761], ["C", "2i", 0.0804, 0.3539, 0.6531], ["C", "2i", 0.1424, 0.6109, 0.4844], ["C", "2i", 0.1382, 0.9541, 0.8875], ["C", "2i", 0.1982, 0.5498, 0.5601], ["C", "2i", 0.1721, 0.1741, 0.8604], ["C", "2i", 0.19, 0.8805, 0.9578], ["C", "2i", 0.2239, 0.1135, 0.9356], ["C", "2i", 0.2822, 0.731, 0.1153], ["C", "2i", 0.3136, 0.956, 0.0806], ["C", "2i", 0.3421, 0.6783, 0.1961], ["C", "2i", 0.3658, 0.8887, 0.1576], ["C", "2i", 0.4155, 0.6178, 0.6171], ["C", "2i", 0.4851, 0.7743, 0.3163], ["C", "2i", 0.5058, 0.9867, 0.2806], ["C", "2i", 0.4334, 0.0696, 0.6419], ["H", "2i", 0.0818, 0.2583, 0.2742], ["H", "2i", 0.0034, 0.1366, 0.688], ["H", "2i", 0.1657, 0.1325, 0.3968], ["H", "2i", 0.1207, 0.756, 0.9054], ["H", "2i", 0.1718, 0.6504, 0.0219], ["H", "2i", 0.255, 0.6986, 0.4716], ["H", "2i", 0.2356, 0.2943, 0.888], ["H", "2i", 0.3617, 0.5489, 0.7544], ["H", "2i", 0.333, 0.1905, 0.03], ["H", "2i", 0.3823, 0.0804, 0.131], ["H", "2i", 0.3213, -0.0087, 0.5491], ["H", "2i", 0.4314, 0.8916, 0.6861], ["H", "2i", 0.5281, 0.7271, 0.3754], ["O", "2i", -0.0364, 0.2168, 0.607], ["O", "2i", 0.2146, 0.427, 0.7599], ["O", "2i", 0.4743, 0.6244, 0.7326], ["O", "2i", 0.5316, 0.6747, 0.5612], ["N", "2i", 0.0366, 0.0834, 0.7431], ["Cl", "2i", 0.2326, 0.4842, 0.1477]], "relaxed_in": "r²SCAN+rVV10", "before_relaxation": {"source": "a measured one from the Crystallography Open Database", "space_group": "P-1", "cell": {"a": 7.465, "b": 10.993, "c": 11.026, "alpha": 111.9, "beta": 95.16, "gamma": 108.53}, "sites": [["C", "2i", 0.0104, 0.0456, 0.291], ["C", "2i", 0.0317, 0.886, 0.7829], ["C", "2i", 0.0534, 0.4319, 0.5766], ["C", "2i", 0.0853, 0.3448, 0.6516], ["C", "2i", 0.1196, 0.6325, 0.5202], ["C", "2i", 0.161, 0.9565, 0.9042], ["C", "2i", 0.1755, 0.5685, 0.5985], ["C", "2i", 0.1972, 0.1652, 0.8702], ["C", "2i", 0.2012, 0.8748, 0.9788], ["C", "2i", 0.2425, 0.1, 0.9479], ["C", "2i", 0.2721, 0.706, 0.1316], ["C", "2i", 0.3064, 0.928, 0.0972], ["C", "2i", 0.3245, 0.6431, 0.2112], ["C", "2i", 0.3489, 0.8497, 0.1757], ["C", "2i", 0.3694, 0.6596, 0.6966], ["C", "2i", 0.4508, 0.7186, 0.3323], ["C", "2i", 0.4732, 0.9246, 0.2972], ["C", "2i", 0.4761, 0.1398, 0.6257], ["H", "2i", 0.0306, 0.212, 0.2514], ["H", "2i", 0.0522, 0.1372, 0.7097], ["H", "2i", 0.1003, 0.0979, 0.3736], ["H", "2i", 0.1441, 0.7764, 0.9344], ["H", "2i", 0.1845, 0.6496, 0.0483], ["H", "2i", 0.203, 0.7224, 0.5344], ["H", "2i", 0.2559, 0.2631, 0.902], ["H", "2i", 0.2916, 0.5432, 0.8048], ["H", "2i", 0.3301, 0.1551, 0.0313], ["H", "2i", 0.3637, 0.0264, 0.1402], ["H", "2i", 0.3887, 0.0833, 0.5424], ["H", "2i", 0.4729, 0.9771, 0.6691], ["H", "2i", 0.4854, 0.6756, 0.3838], ["O", "2i", 0.0053, 0.2169, 0.5948], ["O", "2i", 0.186, 0.4024, 0.7679], ["O", "2i", 0.3974, 0.6386, 0.8051], ["O", "2i", 0.4899, 0.7532, 0.6763], ["N", "2i", 0.0735, 0.0913, 0.7529], ["Cl", "2i", 0.2272, 0.4647, 0.1573]]}}, "measured": ["The calculation began from the structure of COD 1549321 (Ortega et al., Photochemical & photobiological sciences : Official journal of the European Photochemistry Association and the European Society for Photobiology, 2018, doi:10.1039/c7pp00448f)."], "notes_on_the_results": {"notes": ["DFT reaches this structure both by itself and after a learned potential has taken the relaxation's first steps. No distortion of lower symmetry was looked for, except any that an order of spins or orbitals brings, so the crystal may be unstable against one.", "The crystal's relaxation moved far from the starting structure.", "Its volume ends 6% smaller than in the measured structure from which it began. The calculation leaves out thermal and zero-point expansion.", "The strongest bonds, judged by their lengths, form separate C₁₃H₁₁NCl and C₁₀H₄O₈ groups, and the shortest contact between those is H–O at 1.56 Å. Between atoms other than H it is O–N at 2.63 Å.", "No moments survive from a start with parallel spins.", "The band gap is indirect, from the zone-boundary point k = (0.5, 0, −0.5) to the zone-boundary point k = (0.5, −0.5, 0). The least direct gap lies at the zone-boundary point k = (0.5, 0, −0.5). Here k is in the reciprocal axes of the conventional cell."]}, "run_times": {"relaxation_and_ground_state": ["The learned potential PET-MAD, first guess at the structure, which DFT may not use (74 atoms): 86 s on 4 vCPUs (AMD EPYC).", "r²SCAN+rVV10 single point, 2 runs (74 atoms, 12 k-points, spin-polarised): 12 to 27 s each on 16 vCPUs.", "r²SCAN+rVV10 relaxation, 5 runs (74 atoms): from 18 s (18 k-points, 2 steps) to 2.4 min (12 k-points, 27 steps) on 16 vCPUs, summing to 6.9 min.", "r²SCAN+rVV10 single point with band energies, 3 runs (74 atoms, 18 k-points): from 10 s (bands at 15 k-points) to 38 s (bands at 53 k-points) on 16 vCPUs, summing to 78 s.", "Together these used 2.4 vCPU-hours."]}}